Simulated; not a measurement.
{"formula": "AgZnIn2", "space_group": "R-3m", "property": "Bader charges", "method": {"name": "r²SCAN, with Bader's analysis of the density", "program": "our DFT code", "known_error": "In our tests on over 100 crystals, our DFT code's and VASP's mean charges of an element differed by 0.01 e in the median, and by about 0.3 e at most, in perchlorates, where our DFT code's match a calculation with all the electrons."}, "notes": ["A Bader charge is not an oxidation state: in a salt it's usually smaller, and in an alloy it also counts how the atoms share the space.", "Our own script averages the atoms' charges, and gives any maximum of the density on a bond between two like atoms of a non-metal or metalloid to those atoms.", "Electrons between the atoms, as in an electride, count as an atom's unless the density has a maximum there."], "structure": {"cell": {"a": 3.285, "c": 26.438}, "sites": [["Ag", "3a", 0, 0, 0], ["Zn", "3b", 0, 0, 0.5], ["In", "6c", 0, 0, 0.2488]], "relaxed_in": "r²SCAN", "starting_structure": "a calculated one from the Alexandria database"}, "values": {"mean_charges_e": {"Ag": -0.25, "Zn": -0.04, "In": 0.14}, "mean_basin_volumes_Å3": {"Ag": 20.8, "Zn": 18.0, "In": 21.8}}, "ground_state": {"method": "r²SCAN", "program": "our DFT code", "energy_above_hull_meV_per_atom": 98, "magnetic_order": "none"}, "run_times": {"this_property": ["Our DFT code, r²SCAN single point with Bader charges (4 atoms, 2,646 k-points): 47 s on 4 vCPUs (Intel Xeon)."]}}